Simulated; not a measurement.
{"formula": "BaBe2Si2O7", "space_group": "Pmn2_1", "property": "point defect", "of": {"defect": "Li on Be's site"}, "method": {"name": "HSE06 supercell at one k-point, with the atoms held where r²SCAN left them after a search in PBEsol, and corrected for its size", "program": "VASP 6.6.1, with our DFT code for the band gap and the permittivities, and pydefect 0.10.1 for the correction", "known_error": "Only two deep acceptors' levels were checked, which were 0.06 and 0.13 eV deeper than measured; it binds localised holes less deeply than our study in r²SCAN, by up to 2 eV in the widest gaps."}, "notes": ["Charges from +1 to −1 were calculated, in a supercell of 96 atoms whose images lie 9.8 Å apart. There, at one mean-value k-point, away from Γ, VASP relaxed nine defect structures with PBEsol, and then, with r²SCAN, the best at each charge that the defect held. A relaxation stops, often at its first step in the second functional, once it is predicted to gain under 4 meV more in the first or 8 meV in the second, and that gain is counted. One that runs out of steps may have up to 50 meV left. The size correction (after Kumagai and Oba) uses a static permittivity of 8.7 to 9.5 by axis.", "This Li has no valence electron left to give once the defect's charge is −1, so at +1 the further holes are on the host's atoms. Only the nearest neighbours are listed, so longer bonds may be left out.", "The remaining notes are on the crystal's structure and ground state.", "The gap in r²SCAN is typically 20 to 30% too narrow, by our tests."], "caution": "Some of these results are doubtful; see the notes after them.", "structure": {"cell": {"a": 11.648, "b": 4.918, "c": 4.675}, "sites": [["Ba", "2a", 0, 0.2027, 0], ["Be", "4b", 0.2491, 0.8308, 0.007], ["Si", "4b", 0.1285, 0.675, 0.5209], ["O", "2a", 0, 0.7751, 0.4093], ["O", "4b", 0.133, 0.7302, 0.8603], ["O", "4b", 0.1394, 0.3553, 0.4522], ["O", "4b", 0.2231, 0.8663, 0.3579]], "relaxed_in": "r²SCAN", "starting_structure": "a measured one from the Crystallography Open Database"}, "values": {"host_band_gap_eV": 7.64, "stable_charges": [1, -1], "further_charges_may_be_stable": true, "transition_levels": [{"charges": "+1/-1", "above_valence_band_eV": 1.03, "below_conduction_band_eV": 6.61}]}, "ground_state": {"method": "r²SCAN", "program": "our DFT code", "energy_above_hull_meV_per_atom": 0, "magnetic_order": "none"}, "notes_on_the_results": {"notes": ["VASP then ran HSE06 on three of the defect's structures and on the perfect cell, with the atoms held. Those are the states that were stable in r²SCAN or might become so, and the hybrid hasn't tested any other charge. The valence-band top is the perfect cell's highest level, moved by r²SCAN's step from its k-point to the true top, and the gap of 7.6 eV is HSE06's by our DFT code.", "As the Fermi level rises through the gap, the defect's charge goes from +1 to −1. (+1/−1) lies 1.03 eV above the valence-band top and 6.61 eV below the conduction-band bottom. It takes more than one electron at once, but there the charge 0 lies 0.05 eV higher, so near that a negative U isn't shown.", "Counting from the valence-band top, the study from r²SCAN's energies, in the same gap, has (+1/0) unsettled at 0.11 eV; (0/−1) at 1.84 eV. That study's energy at a charge of 0 isn't plain r²SCAN's, whose self-interaction tends to spread a carrier. The trapped hole's energy is taken from its orbital, as calculated in the same structure without that carrier.", "At a charge of −1, it has 4 O at 1.82 to 1.88 Å, where Be had 4 O at 1.59 to 1.68 Å. At a charge of +1, it has 4 O at 1.72 to 1.84 Å, where Be had 4 O at 1.59 to 1.68 Å, and lies 0.4 Å off the site, and 2 O atoms have moved 0.7 to 0.8 Å off their sites, and two O have formed a bond of 1.51 Å.", "At a charge of +1, HSE06 leaves a force of 0.8 eV/Å, net of any in the perfect cell, on an atom, so that state might gain up to some tenths of an eV by relaxing. With self-interaction taken out, the study in r²SCAN traps a hole 1.84 eV from the valence-band top, at a charge of 0. Methods can differ by half an eV or more on such a carrier, even on one structure.", "HSE06 often makes so wide a gap too narrow, by a few tenths of an eV or, in the widest, by over 2 eV, so levels may lie further from one edge or both than is given, and one just inside the true gap may be missed."]}, "run_times": {"this_property": ["Our DFT code, r²SCAN single point (24 atoms, 32 k-points): 13 s on 4 vCPUs (AMD EPYC).", "Our DFT code, HSE06 single point with band energies (24 atoms, 18 k-points, bands at 2 k-points): 61 s on 16 vCPUs (AMD EPYC).", "Our DFT code, r²SCAN single point with band energies (24 atoms, 72 k-points, bands at 4 k-points): 24 s on 4 vCPUs (AMD EPYC).", "Our DFT code, r²SCAN DFPT Γ-point phonons, permittivity and Born charges with their ground state (24 atoms, 32 k-points, further k-points of its own for the field's response): 42 s on 16 vCPUs (AMD EPYC).", "pydefect, finite-size charge corrections, 18 runs: 2 to 4 s each on 4 vCPUs, summing to 50 s.", "Its runs, timed or not, include those on the perfect crystal, and the semilocal search for the defect's structures."]}}